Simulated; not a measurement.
{"formula": "La2Pd9Al16", "space_group": "Immm", "property": "electric field gradients and quadrupole couplings", "method": {"name": "r²SCAN", "program": "our DFT code", "known_error": "In our tests on 74 crystals, 83 quadrupole couplings of various elements lay typically 10% from the measured ones, and within 25% four times in five, though small ones can be far off."}, "notes": ["The gradients are for atoms at rest. Vzz is the tensor's principal value of largest size. A coupling is the size of eQVzz/h, for the isotope's tabulated quadrupole moment Q (Stone, IAEA, INDC(NDS)-0833, 2021). A site's number counts its element's sites in the structure's order."], "caution": "Some of these results are doubtful; see the notes after them.", "structure": {"cell": {"a": 4.199, "b": 11.779, "c": 18.408}, "sites": [["La", "4i", 0, 0, 0.23], ["Pd", "2a", 0, 0, 0], ["Pd", "4h", 0, 0.2639, 0.5], ["Pd", "4j", 0.5, 0, 0.3785], ["Pd", "8l", 0, 0.3125, 0.3402], ["Al", "4g", 0, 0.3824, 0], ["Al", "4j", 0.5, 0, 0.0853], ["Al", "8l", 0, 0.1198, 0.3957], ["Al", "8l", 0, 0.1724, 0.0805], ["Al", "8l", 0, 0.3055, 0.2033]], "relaxed_in": "r²SCAN", "starting_structure": "a guess, made by putting other elements into another crystal's structure, and relaxing or resizing it with learned potentials"}, "values": {"sites": {"La": {"Vzz_1e21_V_per_m2": -8.52, "asymmetry": 0.05, "isotope": "139La", "quadrupole_coupling_size_MHz": 42.4, "highest_NQR_line_MHz": 9.09}, "Pd1": {"Vzz_1e21_V_per_m2": -6.56, "asymmetry": 0.92, "isotope": "105Pd", "quadrupole_coupling_size_MHz": 105, "highest_NQR_line_MHz": 28.0}, "Pd2": {"Vzz_1e21_V_per_m2": 4.38, "asymmetry": 0.96, "isotope": "105Pd", "quadrupole_coupling_size_MHz": 69.9, "highest_NQR_line_MHz": 18.6}, "Pd3": {"Vzz_1e21_V_per_m2": null}, "Pd4": {"Vzz_1e21_V_per_m2": 2.43, "asymmetry": 0.46, "isotope": "105Pd", "quadrupole_coupling_size_MHz": 38.8, "highest_NQR_line_MHz": 11.2}, "Al1": {"Vzz_1e21_V_per_m2": -1.22, "asymmetry": 0.66, "Vzz_axis": "along c", "isotope": "27Al", "quadrupole_coupling_size_MHz": 4.31, "highest_NQR_line_MHz": 1.21}, "Al2": {"Vzz_1e21_V_per_m2": 0.43, "asymmetry": 0.65, "Vzz_axis": "along b", "isotope": "27Al", "quadrupole_coupling_size_MHz": 1.52, "highest_NQR_line_MHz": 0.426}, "Al3": {"Vzz_1e21_V_per_m2": 1.46, "asymmetry": 0.63, "Vzz_axis": "at 53° to its shortest bond (to Pd)", "isotope": "27Al", "quadrupole_coupling_size_MHz": 5.17, "highest_NQR_line_MHz": 1.46}, "Al4": {"Vzz_1e21_V_per_m2": 2.22, "asymmetry": 0.09, "Vzz_axis": "at 53° to its shortest bond (to Pd)", "isotope": "27Al", "quadrupole_coupling_size_MHz": 7.86, "highest_NQR_line_MHz": 2.35}, "Al5": {"Vzz_1e21_V_per_m2": -0.9, "asymmetry": 0.34, "Vzz_axis": "towards a neighbouring Al", "isotope": "27Al", "quadrupole_coupling_size_MHz": 3.17, "highest_NQR_line_MHz": 0.932}}}, "ground_state": {"method": "r²SCAN", "program": "our DFT code", "energy_above_hull_meV_per_atom": 0, "magnetic_order": "none"}, "notes_on_the_results": {"notes": ["In 10²¹ V/m², Vzz comes out as −0.91 (asymmetry 0.26) at Pd3. That isn't given as a value, since it changes much with the k-points.", "At Al2, a coarser mesh of k-points changes the gradient by 9%.", "By Löwdin's projections, Al1's p orbital along the axis of Vzz holds 0.77 electrons, and the two across it 0.70 each on average; Al3's p orbital along the axis of Vzz holds 0.68 electrons, and the two across it 0.76 each on average; Al4's p orbital along the axis of Vzz holds 0.64 electrons, and the two across it 0.78 each on average. These counts move charge from anions to cations, so they compare only between sites with like neighbours, and to about 0.03 electron. In our tests an imbalance of under 0.2 electron followed the gradient poorly.", "The gradient at Pd1, Pd2 and Pd4 is what is left of large parts that cancel. In our repeats of gradients over 0.3 × 10²¹ V/m² that passed our other checks, our DFT code's and VASP's sizes differed by over a quarter at 3 of 36 sites of Pd and 12 of 55 of Pt.", "At La, Pd1, Pd2 and Pd4, a coarser mesh of k-points may change the gradient by up to a quarter, or by 0.04 × 10²¹ V/m² where it is small.", "Where the asymmetry is near 1, Vzz's sign and axis say little."]}, "run_times": {"this_property": ["Our DFT code, r²SCAN single point with electric field gradients, 2 runs (27 atoms): 15 s (144 k-points) and 21 s (216 k-points) on 16 vCPUs (AMD EPYC).", "Our DFT code, r²SCAN single point (27 atoms, 216 k-points): 28 s on 16 vCPUs (AMD EPYC).", "Together these used 17 vCPU-minutes."]}}